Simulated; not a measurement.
{"formula": "Na3Mn(BO3)(PO4)", "space_group": "P2_1/m", "property": "Bader charges", "method": {"name": "r²SCAN+U (U = 1.7 eV on Mn), with Bader's analysis of the density", "program": "our DFT code", "known_error": "In our tests on over 100 crystals, our DFT code's and VASP's mean charges of an element differed by 0.01 e in the median, and by about 0.3 e at most, in perchlorates, where our DFT code's match a calculation with all the electrons."}, "notes": ["Sites are numbered by element in the order of the structure's list, and are given only where an element's atoms differ by 0.05 e or more.", "A Bader charge is not an oxidation state: in a salt it's usually smaller, and in an alloy it also counts how the atoms share the space.", "Our own script averages the atoms' charges, and gives any maximum of the density on a bond between two like atoms of a non-metal or metalloid to those atoms.", "The remaining notes are on the crystal's structure and ground state.", "In our tests on oxides, the gap in r²SCAN with a U missed measured ones by 0.5 eV on average, and was about as often too wide as too narrow.", "r²SCAN+U can choose the wrong magnetic order, or give one to a crystal that really has none."], "structure": {"cell": {"a": 5.111, "b": 6.934, "c": 8.669, "beta": 91.79}, "sites": [["Na", "2e", 0.23, 0.25, 0.078], ["Na", "4f", 0.2562, 0.508, 0.738], ["Mn", "2e", 0.7814, 0.25, 0.6623], ["B", "2e", 0.7238, 0.25, 0.9325], ["P", "2e", 0.2789, 0.25, 0.4172], ["O", "2e", 0.1255, 0.25, 0.5675], ["O", "2e", 0.5223, 0.25, 0.8194], ["O", "2e", 0.5767, 0.25, 0.4646], ["O", "2e", 0.6945, 0.25, 0.0842], ["O", "2e", 0.9642, 0.25, 0.8598], ["O", "4f", 0.2164, 0.0715, 0.319]], "relaxed_in": "r²SCAN+U (U = 1.7 eV on Mn)", "starting_structure": "a calculated one from the Materials Project"}, "values": {"mean_charges_e": {"Na": 0.89, "Mn": 1.86, "B": 2.39, "P": 3.87, "O": -1.54}, "charges_of_unlike_sites_e": {"O1": -1.54, "O2": -1.45, "O3": -1.54, "O4": -1.63, "O5": -1.45, "O6": -1.59}, "mean_basin_volumes_Å3": {"Na": 8.7, "Mn": 8.3, "B": 1.8, "P": 2.8, "O": 16.4}}, "ground_state": {"method": "r²SCAN+U", "program": "our DFT code", "energy_above_hull_meV_per_atom": 11, "magnetic_order": "antiferromagnetic"}, "run_times": {"this_property": ["Our DFT code, r²SCAN+U single point with Bader charges (52 atoms, 72 k-points, spin-polarised): 77 s on 16 vCPUs (AMD EPYC)."]}}